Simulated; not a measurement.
{"formula": "Yb(H2PO2)3", "space_group": "C2/m", "property": "phonon spectrum", "method": {"name": "harmonic phonons by finite displacements in r²SCAN+rVV10", "program": "The DFT code for the forces and phonopy 4.13 for the interpolation, with our own scripts for the force constants and sums", "known_error": "Our tests against measurement had no spectrum whose electrons changed their state."}, "notes": ["Wavevectors q are in the reciprocal axes of the conventional cell.", "The values leave out spin–orbit coupling.", "The remaining notes are on the crystal's structure and ground state.", "r²SCAN binds trivalent Yb too weakly, by about 0.6 eV for each Yb atom beyond its usual error, and divalent YbCl₂ by 0.4, in our tests against measurement. It also puts Yb's filled 4f levels too high, which narrows the gap of a compound of divalent Yb or closes it.", "Beside the open 4f shell of trivalent Ce, Eu or Yb, the gap in r²SCAN+rVV10 usually opens at the 4f levels, and was 4 to 8 times too narrow in our tests on five oxides.", "With spin–orbit coupling a gap in r²SCAN+rVV10 is usually too narrow, so it needn't be nearer the real one than the gap without.", "r²SCAN+rVV10 can choose the wrong magnetic order, or give one to a crystal that really has none."], "caution": "Some of these results are doubtful; see the notes after them.", "values": {"has_imaginary_modes": null, "highest_frequency_cm-1": null, "mean_frequency_cm-1": null, "zero_point_energy_meV_per_atom": null, "vibrational_entropy_J_per_K_mol_atoms": null, "isochoric_heat_capacity_J_per_K_mol_atoms": null}, "structure": {"cell": {"a": 13.628, "b": 5.692, "c": 11.807, "beta": 121.99}, "sites": [["Yb", "2a", 0, 0, 0], ["Yb", "2c", 0, 0, 0.5], ["H", "4i", 0.2021, 0, 0.3856], ["H", "4i", 0.2839, 0, 0.2639], ["H", "4i", 0.3297, 0, 0.648], ["H", "4i", 0.4771, 0, 0.2222], ["H", "8j", 0.237, 0.1954, 0.8724], ["P", "4i", 0.1672, 0, 0.8545], ["P", "4i", 0.3098, 0, 0.3963], ["P", "4i", 0.4212, 0, 0.7821], ["O", "4i", 0.0622, 0, 0.7139], ["O", "4i", 0.1434, 0, 0.9662], ["O", "8j", 0.0847, 0.2745, 0.154], ["O", "8j", 0.1281, 0.2735, 0.5369]], "relaxed_in": "r²SCAN+rVV10", "starting_structure": "a measured one from the Crystallography Open Database"}, "ground_state": {"method": "r²SCAN+rVV10", "program": "dft", "energy_above_hull_meV_per_atom": 62, "magnetic_order": "ferromagnetic", "kind_of_order_is_decided_in_this_method": false}, "notes_on_the_results": {"notes": ["The spectrum isn't settled, since shifts of the atoms by about 0.003 Å changed the energy or the moments by more than harmonic forces allow.", "So the following numbers, which the forces give all the same, don't count as values. They may be far off, and show neither that the crystal is stable nor that it would distort. They were found by frozen waves at 6 distinct wavevectors, interpolated by phonopy from a superlattice that is at least 11 Å across. The lowest mode is 91i cm⁻¹ at Γ.", "At Γ the optical modes are at 91i, 76i, 39i, 39, 49, 50, 54, 60, 72, 87, 101, 103, 104, 109, 109, 123, 125, 131, 136, 152, 155, 169, 173, 184, 184, 185, 195, 225, 227, 244, 256, 256, 268, 274, 278, 278, 284, 293, 306, 442, 447, 454, 463, 489, 493, 795, 800, 801, 805, 808, 820, 913, 915, 917, 919, 946, 946, 1054, 1062, 1065, 1067, 1074, 1075, 1076, 1077, 1084, 1100, 1102, 1105, 1130, 1133, 1136, 1137, 1144, 1146, 1148, 1149, 1151, 1168, 1172, 1203, 2392, 2392, 2433, 2435, 2464, 2467, 2468, 2470, 2477, 2478, 2478 and 2480 cm⁻¹. That is without the field of a longitudinal wave, which raises no mode above the highest. The whole spectrum's top is 2481 cm⁻¹.", "On the zone's boundary, where a wave doubles the cell, the lowest mode at each point is 88i cm⁻¹ at q = (0, 0, 1/2), 83i cm⁻¹ at q = (1, 0, 0), 70i cm⁻¹ at q = (1, 0, 1/2), 54i cm⁻¹ at q = (1/2, 1/2, 1/2) and 54i cm⁻¹ at q = (1/2, 1/2, 0).", "With every imaginary mode, which is 2.3% of all, taken as a real one of the same size, the sums over the zone give a mean frequency of 791 cm⁻¹, a zero-point energy of 147.0 meV per atom, and at 298 K an entropy of 17.7 and a heat capacity of 13.1 J/(K·mol of atoms). The lowest gap in the spectrum runs from 201 to 215 cm⁻¹.", "The remaining notes are on the crystal's structure and ground state.", "Its volume ends 5% smaller than in the measured structure from which it began. The calculation leaves out thermal and zero-point expansion.", "The magnetic order is undecided, since the lowest states are too close to rank with confidence."]}, "run_times": {"this_property": ["r²SCAN+rVV10 single point, 227 runs (spin-polarised): from 2.5 min (32 atoms, 96 k-points) to 46 min (64 atoms, 48 k-points) on 16 vCPUs (AMD EPYC), summing to 82 h.", "r²SCAN+rVV10 single point, 25 runs (64 atoms, 48 k-points, spin-polarised): 16 min to 2.2 h each on 32 vCPUs, summing to 15 h.", "r²SCAN+rVV10 single point, with its SCF unconverged, 94 runs (64 atoms, 48 k-points, spin-polarised): 31 min to 2.1 h each on 16 vCPUs (AMD EPYC), summing to 61 h.", "PBEsol+U single point, 2 runs (32 atoms, 30 k-points, spin-polarised): 34 to 71 s each on 4 vCPUs (AMD EPYC).", "PBEsol+U search for the lowest filling of the orbitals (32 atoms, 12 k-points, spin-polarised, light settings): 2.0 min on 4 vCPUs (AMD EPYC).", "PBEsol+U relaxation, 2 runs (32 atoms, spin-polarised): 87 s (120 k-points, 2 steps) and 5.1 min (30 k-points, 22 steps) on 16 vCPUs (AMD EPYC).", "PBEsol+U single point with band energies, 3 runs (32 atoms, 120 k-points, spin-polarised): from 34 s (bands at 17 k-points) to 37 s (bands at 37 k-points) on 16 vCPUs (AMD EPYC), summing to 1.8 min.", "PBEsol+U DFPT permittivity and Born charges with their ground state (32 atoms, 48 k-points, spin-polarised): 5.6 min on 16 vCPUs (Intel Xeon).", "phonopy, phonon spectrum and thermal properties from given force constants (32 atoms): 15 s on 4 vCPUs (AMD EPYC).", "Together these used 2789 vCPU-hours."]}}